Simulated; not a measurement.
{"formula": "GaZr4N3", "space_group": "P6_3/mmc", "property": "orbital make-up of the electronic states", "method": {"name": "r²SCAN, with Löwdin's projections of the states", "program": "our DFT code", "known_error": "In our tests on 61 crystals, our DFT code and VASP agreed within 0.05 eV on a centre and 1 point on a share nine times in ten, but another choice of orbitals often changes a share by 10 to 60% of itself, and typically moves a centre by 0.1 eV, or by 0.3 for an early metal's d and 0.7 for a metal's p."}, "notes": ["Our DFT code projects the states on free atoms' orbitals, made orthogonal by Löwdin's method, and our own script averages over energy, so counts and shares are approximate.", "A shell's centre is the mean energy of the middle 80% of its filled states, over all its element's atoms, and its marks are the means around their 10% and 90% points. Its count includes its share of the bonds, so a formally empty shell has one too.", "What a shell has below the lowest energy that is counted, as in the 2s bands of N, O and F, is left out, so its count can be short.", "Energies are from the Fermi level, and states are counted down to −12 eV, or −17 for Ga 4s. A shell may have gaps between its marks, so its centre is a mean and needn't be a level. Weight in a distant band can pull a mark far out, and the centre too.", "Densities of states are of both spins, and are converged to about 5%, except beside narrow peaks and in dips. Those at the Fermi level are averaged over about 0.1 eV, so beside a steep edge they take in its tail.", "The rest of the states lies in shells that aren't named, such as most elements' outer s, or in no orbital, as between the atoms. Most metals' empty p shells aren't projected on, so their neighbours' counts and shares take in part of that weight."], "values": {"filled_shells": {"Ga 4s": {"electrons_per_atom": 1.2, "centre_eV": -6.17, "lower_mark_eV": -8.4, "upper_mark_eV": -3.6}, "Ga 4p": {"electrons_per_atom": 2.2, "centre_eV": -2.44, "lower_mark_eV": -6.5, "upper_mark_eV": -1.1}, "Zr 4d": {"electrons_per_atom": 2.6, "centre_eV": -3.55, "lower_mark_eV": -6.4, "upper_mark_eV": -0.6}, "N 2p": {"electrons_per_atom": 4.1, "centre_eV": -5.42, "lower_mark_eV": -6.7, "upper_mark_eV": -4.0}}, "states_at_the_fermi_level_per_eV_per_atom": 0.24, "mean_states_per_eV_per_atom_in_ranges_from_the_fermi_level": {"−1.5 to 0 eV": 0.33, "−0.3 to 0 eV": 0.21, "0 to 0.3 eV": 0.26, "0 to 1.5 eV": 0.42}, "shares_at_the_fermi_level_percent": {"Zr 4d": 78, "N 2p": 9, "Ga 4p": 8, "Ga 4s": 1, "the rest": 3}, "states_at_the_fermi_level_per_eV_per_atom_of_its_element": {"Ga 4s": 0.024, "Ga 4p": 0.15, "Zr 4d": 0.38, "N 2p": 0.061}}, "structure": {"cell": {"a": 3.249, "c": 24.63}, "sites": [["Ga", "2c", "1/3", "2/3", 0.25], ["Zr", "4e", 0, 0, 0.159], ["Zr", "4f", "1/3", "2/3", 0.0553], ["N", "2a", 0, 0, 0], ["N", "4f", "1/3", "2/3", 0.6069]], "relaxed_in": "r²SCAN", "starting_structure": "a calculated one from the Open Quantum Materials Database"}, "ground_state": {"method": "r²SCAN", "program": "our DFT code", "energy_above_hull_meV_per_atom": 33, "magnetic_order": "none"}, "notes_on_the_results": {"notes": ["Within 1.5 eV of the Fermi level the density of states, per eV and atom and averaged over about 0.1 eV, is highest (0.71) at +0.70 eV. It stays above half of that from +0.33 to +0.93 eV. Within 1.5 eV of the Fermi level it is lowest (0.20) at −0.25 eV."]}, "run_times": {"this_property": ["Our DFT code, r²SCAN single point with density of states (16 atoms, 507 k-points, 1,587-point k-mesh for the density of states): 13 s on 16 vCPUs (AMD EPYC)."]}}